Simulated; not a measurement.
{"formula": "TbVO4", "space_group": "I4_1/amd", "property": "the elastic constants, and the bulk, shear and Young's moduli, in HSE06+D3", "method": {"name": "small strains in HSE06, starting from the crystal as relaxed in HSE06+D3", "program": "dft", "run_in": "HSE06+D3", "as_run": ["The DFT code strained the relaxed crystal in HSE06+D3. Its stresses are corrected for a coarse k-mesh by runs of r²SCAN+rVV10."], "in_general": "The crystal is relaxed in HSE06, with D3 dispersion if its ground state is in HSE06+D3 or has layers, chains or molecules, and strained slightly along each independent direction, in its magnetic order. Each cell's atoms are relaxed on a coarse k-mesh, and r²SCAN's change of stress on a fine one corrects for that, except in magnetic, correlated or nearly gapless insulators. The moduli are Hill's means at 0 K. The DFT code relaxes the crystal and each strained cell's atoms, and gives the stresses. Our own scripts combine them and fit the constants.", "caveats": ["Our PAW files hold the 4f electrons of Tb in the core, as those of a trivalent ion, so its 4f moments and levels are left out unless a method treats that shell by name."]}, "notes": ["The DFT code strained the relaxed crystal in HSE06+D3. Its stresses are corrected for a coarse k-mesh by runs of r²SCAN+rVV10."], "caution": "Some of these results are doubtful; see the notes after them.", "structure": {"origin_choice": 2, "cell": {"a": 7.1, "c": 6.246}, "sites": [["Tb", "4a", 0, 0.75, 0.125], ["V", "4b", 0, 0.25, 0.375], ["O", "16h", 0, 0.0669, 0.2022]], "relaxed_in": "HSE06+D3", "starting_structure": "a measured one from the Crystallography Open Database"}, "values": {"bulk_modulus_in_HSE06+D3_in_GPa": 149, "shear_modulus_in_HSE06+D3_in_GPa": 54, "Young's_modulus_in_HSE06+D3_in_GPa": 145}, "notes_on_the_results": {"notes": ["Elastic constants in GPa (atoms relaxed under strains of about 1%, x along a and y in the plane of a and b): C₁₁ = 274, C₁₂ = 50.5, C₁₃ = 91.6, C₃₃ = 343, C₄₄ = 50.5, C₆₆ = 16.1.", "A polycrystal, by Hill's mean: bulk modulus 149 GPa, shear modulus 54.4 GPa, Young's modulus 145 GPa, Poisson's ratio 0.34. The crystal is so anisotropic that the mean is only a rough guide, since Reuss's and Voigt's bounds put the shear modulus between 41.6 and 67.2 GPa.", "Held at HSE06+D3's lattice and not its own, and with its atoms relaxed, r²SCAN+rVV10 gives a bulk modulus of 158 GPa and a shear modulus of 53.2 GPa."]}, "run_times": {"this_calculation": ["r²SCAN+rVV10 relaxation in a fixed cell for the elastic constants (12 atoms, 5×5×5 k-mesh, 4 steps): 21 s on 4 vCPUs (Intel Xeon).", "r²SCAN+rVV10 relaxation in a fixed cell for the elastic constants, 4 runs (12 atoms, 5×5×5 k-mesh): from 7 s (4 steps) to 14 s (5 steps) on 16 vCPUs, summing to 42 s.", "HSE06+D3 relaxation in a fixed cell for the elastic constants, 4 runs (12 atoms, 3×3×3 k-mesh): from 49 s (3 steps) to 2.0 min (6 steps) on 16 vCPUs (AMD EPYC), summing to 4.9 min.", "r²SCAN+rVV10 single point for the elastic constants, 8 runs (12 atoms): from 5 s (3×3×3 k-mesh) to 9 s (5×5×5 k-mesh) on 4 vCPUs, summing to 57 s.", "Together these used 95 vCPU-minutes."]}}